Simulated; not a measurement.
{"formula": "In2NpCl6", "space_group": "P4_2/mnm", "property": "effective masses", "method": {"name": "r²SCAN+rVV10 without spin–orbit coupling or phonons, as the bare bands' conductivity masses, averaged over each edge's carriers at 300 K", "program": "The DFT code and BoltzTraP2 26.3.1", "known_error": "We have no test on magnets or on bands as narrow as its electrons', whose masses depend strongly on the functional, and whose real carriers often hop as small polarons."}, "notes": ["A carrier's mass is the harmonic mean over directions.", "The distance to the next band is the least at one k-point, among the states within 0.1 eV of the edge.", "The masses are averaged over magnetic domains.", "The moments are held in their order, which a real crystal may have lost at 300 K. Another order, even of nearly the same energy, can halve or double a heavy mass.", "In reality an actinide's 5f bands are much changed by spin–orbit coupling and by correlation, which are left out, so the figures for any edge that is made of them are only a rough guide.", "The remaining notes are on the crystal's structure and ground state.", "A partly filled 5f shell has several states in r²SCAN, and a calculation can end in one that is up to 0.1 eV per atom above the lowest, with another gap and another ranking of the magnetic orders.", "The ground state's moments on neptunium are the spins alone, without the orbital moments that spin–orbit coupling brings. The real moments on neptunium, and their order, may be quite different, or they may vanish.", "r²SCAN puts the filled 5f levels of neptunium too high and the empty ones too low, so the real gap may be much wider than r²SCAN's, as it was by 1.5 to 2 eV in our tests of three dioxides.", "r²SCAN+rVV10 can choose the wrong magnetic order, or give one to a crystal that really has none."], "caution": "Some of these results are doubtful; see the notes after them.", "structure": {"cell": {"a": 6.826, "c": 13.416}, "sites": [["In", "4e", 0, 0, 0.3337], ["Np", "2a", 0, 0, 0], ["Cl", "4f", 0.2705, 0.2705, 0], ["Cl", "8j", 0.316, 0.316, 0.3565]], "relaxed_in": "r²SCAN+rVV10", "starting_structure": "a calculated one from the Open Quantum Materials Database"}, "values": {"electron_mass_mₑ": 23, "electron_masses_by_direction_mₑ": {"in the ab plane": 23, "along c": 23}, "electron_density_of_states_mass_mₑ": 12, "effective_density_of_conduction_states_at_300_K_per_cm3": 1.1e+21, "distance_to_the_next_conduction_band_of_its_spin_eV": 0.0, "hole_mass_mₑ": 0.98, "hole_masses_by_direction_mₑ": {"in the ab plane": 1.5, "along c": 0.59}, "hole_density_of_states_mass_mₑ": 1.0, "effective_density_of_valence_states_at_300_K_per_cm3": 2.7e+19, "distance_to_the_next_valence_band_of_its_spin_eV": 0.31}, "ground_state": {"method": "r²SCAN+rVV10", "program": "dft", "energy_above_hull_meV_per_atom": 150, "magnetic_order": "antiferromagnetic", "kind_of_order_is_decided_in_this_method": false}, "notes_on_the_results": {"notes": ["HSE06 puts a band edge in another valley, so the masses may differ from these.", "The gap of these bands, 0.88 eV, is well under HSE06's, 1.81, so their edges may be other states than the real ones, or have other shapes.", "The magnetic cell is twice as large as the crystal's primitive cell. That folds the bands, so the next band can be the same one, brought from another wavevector.", "The remaining notes are on the crystal's structure and ground state.", "The magnetic order is undecided, since the lowest states are too close to rank with confidence.", "The gap depends on the order: in r²SCAN+rVV10 and on the same k-points, another state, with a net moment of 3.0 μB per formula unit, has a gap that is 0.17 eV narrower."]}, "run_times": {"this_property": ["r²SCAN+rVV10 single point with band energies, 7 runs (36 atoms, 32 k-points, spin-polarised): from 2.8 min (bands at 18 k-points) to 13 min (bands at 160 k-points) on 16 vCPUs, summing to 64 min.", "BoltzTraP2, band interpolation and Boltzmann transport (36 atoms, 20 bands, 391 irreducible k-points): 5 s on 4 vCPUs (Intel Xeon).", "Together these used 17 vCPU-hours."]}}